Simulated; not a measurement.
{"formula": "Sr2InUS6", "space_group": "R3", "property": "effective masses", "method": {"name": "r²SCAN+rVV10 without spin–orbit coupling or phonons, as the bare bands' conductivity masses, averaged over each edge's carriers at 300 K", "program": "The DFT code and BoltzTraP2 26.3.1", "known_error": "We have no test on magnets or on bands as narrow as its holes', whose masses depend strongly on the functional, and whose real carriers often hop as small polarons."}, "notes": ["A carrier's mass is the harmonic mean over directions.", "The distance to the next band is the least at one k-point, among the states within 0.1 eV of the edge.", "The moments are held in their order, which a real crystal may have lost at 300 K. Another order, even of nearly the same energy, can halve or double a heavy mass.", "Values are capped at 50 mₑ. A heavier mass is only rough, and the interpolation's noise can make it far too light.", "In reality an actinide's 5f bands are much changed by spin–orbit coupling and by correlation, which are left out, so the figures for any edge that is made of them are only a rough guide.", "The remaining notes are on the crystal's structure and ground state.", "A partly filled 5f shell has several states in r²SCAN, and a calculation can end in one that is up to 0.1 eV per atom above the lowest, with another gap and another ranking of the magnetic orders.", "The ground state's moments on uranium are the spins alone, without the orbital moments that spin–orbit coupling brings. The real moments on uranium, and their order, may be quite different, or they may vanish.", "r²SCAN puts the filled 5f levels of uranium too high and the empty ones too low, so the real gap may be much wider than r²SCAN's.", "With spin–orbit coupling a gap in r²SCAN+rVV10 is usually too narrow, so it needn't be nearer the real one than the gap without.", "r²SCAN+rVV10 can choose the wrong magnetic order, or give one to a crystal that really has none."], "caution": "Some of these results are doubtful; see the notes after them.", "structure": {"cell": {"a": 7.115, "c": 17.4}, "sites": [["Sr", "3a", 0, 0, 0], ["Sr", "3a", 0, 0, 0.494], ["In", "3a", 0, 0, 0.2235], ["U", "3a", 0, 0, 0.7203], ["S", "9b", 0.0781, 0.7336, 0.2974], ["S", "9b", 0.0807, 0.3414, 0.7986]], "relaxed_in": "r²SCAN+rVV10", "starting_structure": "a calculated one from the Alexandria database"}, "values": {"electron_mass_mₑ": 2.3, "electron_masses_by_direction_mₑ": {"in the ab plane": 1.6, "along c": "over 50"}, "electron_density_of_states_mass_mₑ": 6.0, "effective_density_of_conduction_states_at_300_K_per_cm3": 3.7e+20, "distance_to_the_next_conduction_band_of_its_spin_eV": 0.13, "hole_mass_mₑ": "over 50", "hole_masses_by_direction_mₑ": {"in the ab plane": "over 50", "along c": "over 50"}, "hole_density_of_states_mass_mₑ": 28, "effective_density_of_valence_states_at_300_K_per_cm3": 3.7e+21, "distance_to_the_next_valence_band_of_its_spin_eV": 0.5}, "ground_state": {"method": "r²SCAN+rVV10", "program": "dft", "energy_above_hull_meV_per_atom": 51, "magnetic_order": "antiferromagnetic"}, "notes_on_the_results": {"notes": ["Electrons: 1.58 mₑ in the ab plane and 50 along c, with a harmonic mean of 2.33. Their density-of-states mass, with all bands and valleys, is 6.01 mₑ. At the edge's own wavevector, the next band of its spin lies 0.50 eV higher. Among the states within 0.1 eV of the edge, that vertical distance falls to about 0.13 eV.", "Holes: 8400 mₑ in the ab plane and 36000 along c, with a harmonic mean of 11000. Their density-of-states mass, with all bands and valleys, is 28.0 mₑ. At the edge's own wavevector, the next band of its spin lies 0.63 eV lower. Among the states within 0.1 eV of the edge, that vertical distance falls to about 0.50 eV.", "The gap of these bands, 1.16 eV, is well under HSE06's, 2.40, so their edges may be other states than the real ones, or have other shapes.", "The magnetic cell is twice as large as the crystal's primitive cell. That folds the bands, so the next band can be the same one, brought from another wavevector."]}, "run_times": {"this_property": ["r²SCAN+rVV10 single point with band energies, 6 runs (20 atoms, 81 k-points, spin-polarised): from 24 s (bands at 1 k-point) to 7.1 min (bands at 320 k-points) on 16 vCPUs, summing to 21 min.", "BoltzTraP2, band interpolation and Boltzmann transport (20 atoms, 8 bands, 418 irreducible k-points): 3 s on 4 vCPUs (Intel Xeon).", "Together these used 5.5 vCPU-hours."]}}